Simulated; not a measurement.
{"formula": "Ag3GeCl2F6", "space_group": "C2/m", "property": "electric field gradients and quadrupole couplings", "method": {"name": "r²SCAN", "program": "dft", "known_error": "In our tests on 74 crystals, none a known magnet or with a U, 83 quadrupole couplings lay typically 10% from the measured ones, but small ones can be far off, and in four salts with nearly degenerate d orbitals Fe's Mössbauer splittings were mostly 1.6 to 3 times too large."}, "notes": ["The gradients are for atoms at rest. Vzz is the tensor's principal value of largest size. A coupling is the size of eQVzz/h, for the isotope's tabulated quadrupole moment Q (Stone, IAEA, INDC(NDS)-0833, 2021). A site's number counts its element's sites in the structure's order.", "The gradients are those of the magnetic state, whose order, uneven filling of the orbitals or slight distortion can give a site a gradient or an asymmetry that the structure's symmetry forbids. Where it makes a site's atoms differ, the largest is given. An NQR line leaves out the hyperfine field of that order, which would split it.", "The remaining notes are on the crystal's structure and ground state.", "Without a U, r²SCAN can turn an insulating oxide or halide with moments into a metal.", "r²SCAN can give a metal moments that are too large, or that the real one lacks, and can choose the wrong order."], "caution": "Some of these results are doubtful; see the notes after them.", "values": {"sites": {"Ag1": {"Vzz_1e21_V_per_m2": 5.4, "asymmetry": 0.11}, "Ag2": {"Vzz_1e21_V_per_m2": 5.52, "asymmetry": 0.9}, "Ge": {"Vzz_1e21_V_per_m2": -2.46, "asymmetry": 0.58, "isotope": "73Ge", "quadrupole_coupling_size_MHz": 11.6, "highest_NQR_line_MHz": 1.89}, "Cl": {"Vzz_1e21_V_per_m2": 13.7, "asymmetry": 0.29, "Vzz_axis": "at 26° to its shortest bond (to Ag)", "isotope": "35Cl", "quadrupole_coupling_size_MHz": 27.1, "highest_NQR_line_MHz": 13.7}, "F1": {"Vzz_1e21_V_per_m2": 12.9, "asymmetry": 0.11}, "F2": {"Vzz_1e21_V_per_m2": 13.3, "asymmetry": 0.39}}}, "structure": {"cell": {"a": 12.651, "b": 6.36, "c": 4.749, "beta": 88.77}, "sites": [["Ag", "2a", 0, 0, 0], ["Ag", "4f", 0.25, 0.25, 0.5], ["Ge", "2d", 0, 0.5, 0.5], ["Cl", "4i", 0.1857, 0, 0.1419], ["F", "4i", 0.3837, 0, 0.7226], ["F", "8j", 0.061, 0.2958, 0.7091]], "relaxed_in": "r²SCAN", "starting_structure": "a calculated one from the Alexandria database"}, "ground_state": {"method": "r²SCAN", "program": "dft", "energy_above_hull_meV_per_atom": 0, "magnetic_order": "ferromagnetic", "kind_of_order_is_decided_in_this_method": false}, "notes_on_the_results": {"notes": ["By Löwdin's projections, Cl's p orbital along the axis of Vzz holds 1.70 electrons, and the two across it 1.89 each on average. These counts move charge from anions to cations, so they compare only between sites with like neighbours, and to about 0.03 electron. In our tests an imbalance of under 0.2 electron followed the gradient poorly.", "At Ag1, Ag2, Ge, F1 and F2, a coarser mesh of k-points may change the gradient by up to a quarter, or by 0.04 × 10²¹ V/m² where it is small.", "Where the asymmetry is near 1, Vzz's sign and axis say little.", "The remaining notes are on the crystal's structure and ground state.", "The magnetic order is undecided, since the lowest states are too close to rank with confidence.", "The ground state's Fermi level lies about 0.5 eV below a gap of about 2.4 eV, with 1 hole between them for every 12 atoms."]}, "run_times": {"this_property": ["r²SCAN single point with electric field gradients, 2 runs (12 atoms, spin-polarised): 41 s (448 k-points) and 62 s (1,008 k-points) on 16 vCPUs (AMD EPYC).", "r²SCAN single point (12 atoms, 512 k-points, spin-polarised): 2.1 min on 16 vCPUs (Intel Xeon).", "Together these used 62 vCPU-minutes."]}}